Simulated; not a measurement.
{"formula": "Dy2FeGa8", "space_group": "P4/mmm", "property": "phonon-limited electrical resistivity", "method": {"name": "An attempt at harmonic phonons and their coupling to each spin's electrons by linear response in PBEsol, without spin–orbit coupling", "program": "our DFT code", "known_error": "It leaves out magnons and disorder of the spins, and in our tests it gave 0.24 to 0.79 times the measured resistivities of seven magnets that are ordered at 300 K, and Fe's current a polarisation of 21%, against 77% measured in a film (arXiv:2412.20531), but no crystal in those tests has 4f moments."}, "notes": ["It's in PBEsol since we don't run r²SCAN's linear response on magnets.", "The remaining notes are on the crystal's structure and ground state.", "Dy is calculated as trivalent, with its 4f electrons held in the core, so their moment and levels are left out. Its PAW file is pslibrary's, regenerated with an added f projector that was set by agreement with VASP.", "r²SCAN puts the magnetic metals Cr, Fe and Co too low in energy beside many of their compounds, so one that has been made can seem unstable, most of all where that element is among its competing phases.", "r²SCAN can give a metal moments that are too large, or that the real one lacks, and can choose the wrong order."], "values": {"resistivity_300K_microohm_cm": null}, "structure": {"cell": {"a": 4.21, "c": 11.09}, "sites": [["Dy", "2g", 0, 0, 0.3077], ["Fe", "1a", 0, 0, 0], ["Ga", "2e", 0, 0.5, 0.5], ["Ga", "2h", 0.5, 0.5, 0.3061], ["Ga", "4i", 0, 0.5, 0.1174]], "relaxed_in": "r²SCAN", "starting_structure": "a calculated one from the Materials Project"}, "ground_state": {"method": "r²SCAN", "program": "our DFT code", "energy_above_hull_meV_per_atom": 16, "magnetic_order_without_4f_moments": "antiferromagnetic"}, "notes_on_the_results": {"notes": ["No value is given. PBEsol loses its moments, so the response would be of another state than the ground state's. Either state may be the real one."]}, "run_times": {"this_property": ["Our DFT code, PBEsol single point, 2 runs (22 atoms): 17 s (25 k-points, spin-polarised) and 47 s (243 k-points) on 4 vCPUs.", "Our DFT code, PBEsol single point (22 atoms, 243 k-points, spin-polarised): 20 s on 16 vCPUs (AMD EPYC).", "Our DFT code, PBEsol relaxation (22 atoms, 100 k-points, spin-polarised, 6 steps): 89 s on 16 vCPUs (AMD EPYC).", "Together these used 33 vCPU-minutes."]}}